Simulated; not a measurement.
{"formula": "La5Ga2Ge5", "space_group": "C2/m", "property": "relaxed structure and formation energy", "method": {"name": "r²SCAN", "program": "dft", "known_error": "On alloys and other crystals with few anions or none in our tests, it missed measured formation enthalpies by 0.05 eV per atom and volumes by 1.5% on average. Its competing phases and elements may have used any of our builds. Put on one zero, their energies agreed within 0.13 meV per atom in nine of ten, but about one magnetic run in fifty ended in another state."}, "notes": ["A learned potential took the relaxation's first steps, and DFT finished it. No distortion of lower symmetry was looked for, except any that an order of spins or orbitals brings, so the crystal may be unstable against one.", "The hull is built from a list of measured and predicted phases of these elements, in the same method. Most of those were relaxed by a learned potential and then loosely by DFT, which in a few left the potential's cell as it was.", "The states at the Fermi level are averaged over about 0.1 eV.", "A label such as La1 counts that element's sites, in the structure's order.", "The formation energy is relative to double hcp La, α-Ga and diamond Ge.", "Our list of phases has no other structure of this formula, so none was compared."], "structure": {"cell": {"a": 15.437, "b": 4.252, "c": 11.761, "beta": 127.48}, "sites": [["La", "2a", 0, 0, 0], ["La", "4i", 0.3173, 0, 0.421], ["La", "4i", 0.3708, 0, 0.1779], ["Ga", "4i", 0.3791, 0, 0.7361], ["Ge", "2c", 0, 0, 0.5], ["Ge", "4i", 0.0635, 0, 0.3199], ["Ge", "4i", 0.301, 0, 0.8688]], "relaxed_in": "r²SCAN", "before_relaxation": {"source": "a calculated one from the Alexandria database", "space_group": "C2/m", "cell": {"a": 15.463, "b": 4.286, "c": 11.832, "beta": 128.37}, "sites": [["La", "2a", 0, 0, 0], ["La", "4i", 0.317, 0, 0.4209], ["La", "4i", 0.3707, 0, 0.1762], ["Ga", "4i", 0.3817, 0, 0.7389], ["Ge", "2c", 0, 0, 0.5], ["Ge", "4i", 0.0639, 0, 0.3224], ["Ge", "4i", 0.2985, 0, 0.8659]]}}, "values": {"formation_energy_eV_per_atom": -0.851, "energy_above_hull_meV_per_atom": 50, "cohesive_energy_eV_per_atom": 4.58, "band_gap_eV": 0.0, "states_at_fermi_level_per_eV_per_atom": 0.46, "unenhanced_sommerfeld_coefficient_mJ_per_K2_per_mol_of_atoms": 1.09, "density_g_per_cm3": 6.49, "volume_Å3_per_atom": 25.53, "magnetic_order": "none", "dimensions_of_bonding": 3, "is_polar": false, "nearest_neighbours_Å": {"Ga–Ge": 2.49, "Ge–Ge": 2.82, "La–Ge": 3.1}, "neighbours": {"La1": "6 Ge (4 at 3.25 and 2 at 3.26 Å) and 4 Ga at 3.25 Å", "La2": "7 Ge at 3.19 to 3.45 Å, 3 Ga (2 at 3.21 and 1 at 3.22 Å) and 1 La at 3.43 Å", "La3": "7 Ge (1 at 3.10, 4 at 3.18 and 2 at 3.69 Å), 1 Ga at 3.34 Å and 1 La at 3.43 Å", "Ga": "3 Ge (1 at 2.49 and 2 at 2.54 Å) and 6 La at 3.21 to 3.34 Å", "Ge1": "2 Ge at 2.82 Å (180° apart) and 8 La (4 at 3.19 and 4 at 3.69 Å)", "Ge2": "2 Ga at 2.54 Å (114° apart), 1 Ge at 2.82 Å and 6 La at 3.18 to 3.33 Å", "Ge3": "1 Ga at 2.49 Å and 7 La at 3.10 to 3.45 Å"}, "lowest_mixture_of_other_formulas": [{"formula": "LaGe", "space_group": "Cmcm", "share_of_atoms": 0.5, "formation_energy_eV_per_atom": -0.942, "structure_is_from": "the Materials Project"}, {"formula": "LaGaGe", "space_group": "P3m1", "share_of_atoms": 0.5, "formation_energy_eV_per_atom": -0.86, "structure_is_from": "Alexandria"}], "energy_above_that_mixture_meV_per_atom": 50}, "notes_on_the_results": {"notes": ["No lower state came from starting with parallel or opposed spins."]}, "run_times": {"relaxation_and_ground_state": ["The learned potential PET-MAD, first guess at the structure, which DFT may not use (12 atoms): 13 s on 4 vCPUs (Intel Xeon).", "r²SCAN single point, 4 runs (12 atoms): from 10 s (120 k-points, light settings) to 18 s (144 k-points, light settings) on 4 vCPUs (AMD EPYC), summing to 57 s.", "r²SCAN single point, 9 runs: from 11 s (12 atoms, 120 k-points, spin-polarised, light settings) to 39 s (24 atoms, 72 k-points, spin-polarised, light settings) on 16 vCPUs (Intel Xeon), summing to 3.1 min.", "r²SCAN relaxation (12 atoms, 135 k-points, 7 steps): 32 s on 16 vCPUs (Intel Xeon).", "r²SCAN single point with band energies (12 atoms, 180 k-points, bands at 225 k-points): 37 s on 16 vCPUs (Intel Xeon).", "Together these used 73 vCPU-minutes."]}}